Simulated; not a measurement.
{"molecule": "SiMe2(OH)2", "what": "How dihydroxydimethylsilane ionises, takes up an electron and breaks into ions, in the gas", "formula": "C2H8O2Si", "ligands": {"Me": "methyl", "OH": "hydroxo"}, "about": "Each species is calculated as one molecule in vacuum, in its lowest form found. Molecules are chosen to fill series, and some have never been made.", "series": ["The ions of MMe2(OH)2, in the gas", "The ions of Si(OH)2X2, in the gas", "The ions of SiMe2X2, in the gas", "The ions of SiMeₙ(OH)2, in the gas", "The ions of SiMe₄₋ₙ(OH)ₙ, in the gas", "The ions of SiMe2(OH)ₙ, in the gas", "Ions by the loss of Me from MMe2(OH)2, in the gas", "Ions by the loss of X from Si(OH)2X2, in the gas", "Ions by the loss of Me from SiMe2X2, in the gas", "Ions by the loss of Me from SiMe₄₋ₙ(OH)ₙ, in the gas", "Ions by the loss of Me from SiMe2(OH)ₙ, in the gas", "Ions by the loss of OH from MMe2(OH)2, in the gas", "Ions by the loss of OH from Si(OH)2X2, in the gas", "Ions by the loss of X from SiMe2X2, in the gas", "Ions by the loss of OH from SiMeₙ(OH)2, in the gas", "Ions by the loss of OH from SiMe₄₋ₙ(OH)ₙ, in the gas"], "method": {"program": "PySCF 2.15.1, with density fitting. Our own code converges most of its orbitals, by direct minimisation, moves the atoms, and does some of its sums in a faster order.", "structures": "Relaxed in ωB97X-D3(BJ) and def2-TZVP (def2-SVP on C and H past 12 atoms), with core potentials beyond Kr, and with diffuse s and p functions for an anion. Differences of its forces gave the harmonic vibrations. Hirshfeld's charges and spins rest on spherical, spin-restricted Hartree–Fock atoms in their ground configurations, with fractional fillings.", "search": "A neutral's shapes, conformers and spins were searched with the learned potential OrbMol-v2, and then with DFT. Each ion was relaxed in its likely spins, first in def2-SVP, from the neutral's structure, from forms that the potential proposed and, with up to 8 atoms, from stretched and bent ones. It's the lowest form that any start reached, even if its bonds changed. Other isomers weren't searched for, and may lie lower.", "energies": "Differences of single points on those structures, with all electrons and scalar relativity (X2C), in x2c-TZVPPall with diffuse s, p and d functions (on H, x2c-TZVPall with a diffuse s). Each electronic state is the lowest found in ωB97X-D3(BJ), and the other methods start from it. Open shells are unrestricted, and so is a singlet where that was found to lower it. The main method is ωB97M-V, whose VV10 term is added after convergence, and B2GP-PLYP is a double hybrid. Each species has the spin that is lowest in ωB97M-V, unless all three other functionals put another lower. PBE0, and r²SCAN more so, tend to spread a hole or an extra electron too widely, which makes such ions too stable. An anion counts only if it holds its electron, in ωB97M-V and at its own structure, since the energy of one that doesn't depends on the basis.", "CCSD(T)": "On BHandHLYP's determinant of the same state, in x2c-QZVPPall with diffuse s to f functions (on H, x2c-TZVPPall with diffuse s and p). The empty orbitals are cut to the natural ones with fillings over about 10⁻⁴, and MP2 adds the rest. The valence is correlated, with the outer core of groups 1 to 12 and the filled d shell of groups 13 and 14. It isn't extrapolated to a complete basis.", "shared_terms": "Every method's value includes the same spin–orbit shift, from two-component X2C with Boettger's screening, in a split-valence basis, with 30% exact and 70% non-collinear Slater exchange, whose spin part is scaled where a transition metal's spin would otherwise change. In tests that scaling itself lowered a state by up to 0.14 eV (2% of an ionisation energy), and which states had it isn't recorded. The shift can also miss much of a degenerate level's lowering, which matters most in small radicals of heavy metals. Adiabatic values and thresholds are for 0 K, with the same unscaled zero-point energies. Vertical ones have none. An affinity is positive where the anion lies below the neutral.", "neutrals_whose_search_was_refined_in_PBE0-D3(BJ)_in_dft": ["SiMe2(OH)2", "SiMe(OH)2", "CH3", "SiMe2(OH)", "OH"]}, "checks_against_measurements": ["On 58 measured vertical ionisation energies of main-group molecules (all closed-shell, and mostly halides, hydrides and organics), ωB97M-V is off by a mean of 0.14 eV (1.3%), which passes the limit of 3% that was set beforehand, as do its trends. It had no case like this one, so this counts as unchecked.", "On 34 measured adiabatic ionisation energies of main-group molecules (mostly small hydrides, halides and alkyls, and none of Ga, In, Sn or Zn), ωB97M-V is off by a mean of 0.16 eV (1.6%), which passes the limit of 3% that was set beforehand, as do its trends. It had no case like this one, so this counts as unchecked.", "On 16 measured thresholds of dissociative ionisation (of halomethanes, three hydrides and three carbonyls), ωB97M-V is off by a mean of 0.25 eV (2.1%), which passes the limit of 3% that was set beforehand, as do its trends. It had no case like this one, so this counts as unchecked.", "Vertical affinities and the other thresholds have no check of their own."], "check_of_the_search": "120 of these molecules, of up to 25 atoms, were drawn at random and calculated again from other starts, with twice the search. Of 63 main-group ones, 59 kept their ionisation energies and adiabatic affinity within 0.05 eV (about 0.5% of an ionisation energy), and in 1 a value changed by over 0.2 eV or only one search found the ion. Of 57 with a transition metal, 54 kept their ionisation energies and adiabatic affinity within 0.05 eV (about 0.5% of an ionisation energy), and in none a value changed by over 0.2 eV or only one search found the ion.", "check_in_a_second_code": "Psi4 1.11 repeated ωB97M-V's single points for 56 small molecules drawn at random, from its own first guess and with no search for the electronic state. Of 99 adiabatic ionisation energies and affinities, 88 agree within 0.02 eV (about 0.2% of an ionisation energy, or 1% of an affinity), and 9 differ by over 0.1 eV. In 8 of those Psi4's total energies are the higher, as they would be if it stopped in a higher state. The median difference is 0.3 meV. ", "ionisation": {"vertical_ionisation_energy": {"eV": {"ωB97M-V": 10.54, "PBE0-D3(BJ)": 10.26, "r²SCAN-D4": 9.99, "B2GP-PLYP-D3(BJ)": 10.59, "CCSD(T)": 10.78}, "agreement": "They agree on its sign, and span 0.79 eV (7% of ωB97M-V's).", "of_which_eV": {"spin–orbit": 0.0}}, "adiabatic_ionisation_energy": {"eV": {"ωB97M-V": 9.56, "PBE0-D3(BJ)": 9.4, "r²SCAN-D4": 9.26, "B2GP-PLYP-D3(BJ)": 9.52, "CCSD(T)": 9.65}, "agreement": "They agree on its sign, and span 0.39 eV (4% of ωB97M-V's).", "of_which_eV": {"zero-point": -0.07, "spin–orbit": 0.0}}, "the_ion's_relaxation_from_the_neutral's_structure_in_ωB97M-V_eV": -0.91, "the_orbital_that_is_emptied_in_ωB97M-V": {"percent_on": {"C 2p": 55, "O 2p": 25, "Si 3p": 7, "H 1s": 6}, "rms_radius_Å": 1.9, "without_that_electron_it_is_a": "doublet"}}, "attachment": {"notes": ["At the neutral's structure, SiMe2(OH)2⁻ isn't bound in these calculations, so no vertical affinity is given.", "No form of SiMe2(OH)2⁻ was found that holds its electron and lies less than 1 eV above SiMe2(OH)2, in ωB97X-D3(BJ) and without zero-point energy."]}, "breaking": {"a_threshold_is": "The least energy that an electron has to bring, for two parts at rest in their lowest forms. An ion can appear later than that, since no barrier or rate of breaking is calculated, and attachment happens only at the molecule's resonances, which aren't calculated either. A negative threshold means that the step gives out energy. To break a bond into neutrals or an ion pair, an electron usually has to excite the molecule first, which can take several eV more than the energy given. Only the breaks that are listed were calculated, and another, such as one within a ligand or the loss of H2 or HX, may need less.", "breaks": [{"parts": [{"species": "SiMe(OH)2", "name": "dihydroxo(methyl)silicon", "spins": {"SiMe(OH)2": "doublet", "SiMe(OH)2⁺": "singlet", "SiMe(OH)2⁻": "singlet"}, "in_ωB97M-V_eV": {"adiabatic ionisation energy": 6.18, "adiabatic electron affinity": 1.14}}, {"species": "CH3", "name": "methyl radical", "spins": {"CH3": "doublet", "CH3⁺": "singlet", "CH3⁻": "singlet"}, "in_ωB97M-V_eV": {"adiabatic ionisation energy": 9.74, "adiabatic electron affinity": 0.05}}], "thresholds": [{"bond dissociation energy at 0 K": "SiMe2(OH)2 → SiMe(OH)2 + CH3", "eV": {"ωB97M-V": 4.13, "PBE0-D3(BJ)": 3.9, "r²SCAN-D4": 3.72, "B2GP-PLYP-D3(BJ)": 3.96, "CCSD(T)": 4.06}, "agreement": "They agree on its sign, and span 0.41 eV (10% of ωB97M-V's).", "of_which_eV": {"zero-point": -0.22, "spin–orbit": 0.0}}, {"dissociative ionisation": "e⁻ + SiMe2(OH)2 → SiMe(OH)2⁺ + CH3 + 2 e⁻", "eV": {"ωB97M-V": 10.31, "PBE0-D3(BJ)": 10.29, "r²SCAN-D4": 10.16, "B2GP-PLYP-D3(BJ)": 10.24, "CCSD(T)": 10.39}, "agreement": "They agree on its sign, and span 0.23 eV (2% of ωB97M-V's).", "of_which_eV": {"zero-point": -0.19, "spin–orbit": 0.0}, "dissociation_energy_of_SiMe2(OH)2⁺_into_these_in_ωB97M-V_eV": 0.75}, {"dissociative ionisation": "e⁻ + SiMe2(OH)2 → SiMe(OH)2 + CH3⁺ + 2 e⁻", "eV": {"ωB97M-V": 13.86, "PBE0-D3(BJ)": 13.89, "r²SCAN-D4": 13.87, "B2GP-PLYP-D3(BJ)": 13.73, "CCSD(T)": 13.87}, "agreement": "They agree on its sign, and span 0.16 eV (1% of ωB97M-V's).", "of_which_eV": {"zero-point": -0.18, "spin–orbit": 0.0}, "dissociation_energy_of_SiMe2(OH)2⁺_into_these_in_ωB97M-V_eV": 4.31}, {"dissociative attachment": "e⁻ + SiMe2(OH)2 → SiMe(OH)2⁻ + CH3", "eV": {"ωB97M-V": 2.99, "PBE0-D3(BJ)": 2.98, "r²SCAN-D4": 2.87, "B2GP-PLYP-D3(BJ)": 2.99, "CCSD(T)": 2.96}, "agreement": "They agree on its sign, and span 0.12 eV (4% of ωB97M-V's).", "of_which_eV": {"zero-point": -0.25, "spin–orbit": 0.0}}, {"dissociative attachment": "e⁻ + SiMe2(OH)2 → SiMe(OH)2 + CH3⁻", "eV": {"ωB97M-V": 4.07, "PBE0-D3(BJ)": 3.97, "r²SCAN-D4": 3.85, "B2GP-PLYP-D3(BJ)": 4.01, "CCSD(T)": 4.01}, "agreement": "They agree on its sign, and span 0.22 eV (5% of ωB97M-V's).", "of_which_eV": {"zero-point": -0.25, "spin–orbit": 0.0}}, {"ion pair": "e⁻ + SiMe2(OH)2 → SiMe(OH)2⁺ + CH3⁻ + e⁻", "eV": {"ωB97M-V": 10.26, "PBE0-D3(BJ)": 10.36, "r²SCAN-D4": 10.29, "B2GP-PLYP-D3(BJ)": 10.29, "CCSD(T)": 10.34}, "agreement": "They agree on its sign, and span 0.10 eV (1% of ωB97M-V's).", "of_which_eV": {"zero-point": -0.22, "spin–orbit": 0.0}}]}, {"parts": [{"species": "SiMe2(OH)", "name": "hydroxodimethylsilicon", "spins": {"SiMe2(OH)": "doublet", "SiMe2(OH)⁺": "singlet", "SiMe2(OH)⁻": "singlet"}, "in_ωB97M-V_eV": {"adiabatic ionisation energy": 6.02, "adiabatic electron affinity": 1.0}}, {"species": "OH", "name": "hydroxyl radical", "spins": {"OH": "doublet", "OH⁺": "triplet", "OH⁻": "singlet"}, "in_ωB97M-V_eV": {"adiabatic ionisation energy": 12.98, "adiabatic electron affinity": 1.7}}], "thresholds": [{"bond dissociation energy at 0 K": "SiMe2(OH)2 → SiMe2(OH) + OH", "eV": {"ωB97M-V": 5.79, "PBE0-D3(BJ)": 5.5, "r²SCAN-D4": 5.5, "B2GP-PLYP-D3(BJ)": 5.69, "CCSD(T)": 5.78}, "agreement": "They agree on its sign, and span 0.29 eV (5% of ωB97M-V's).", "of_which_eV": {"zero-point": -0.18, "spin–orbit": 0.0}}, {"dissociative ionisation": "e⁻ + SiMe2(OH)2 → SiMe2(OH)⁺ + OH + 2 e⁻", "eV": {"ωB97M-V": 11.81, "PBE0-D3(BJ)": 11.71, "r²SCAN-D4": 11.76, "B2GP-PLYP-D3(BJ)": 11.81, "CCSD(T)": 11.98}, "agreement": "They agree on its sign, and span 0.27 eV (2% of ωB97M-V's).", "of_which_eV": {"zero-point": -0.17, "spin–orbit": 0.0}, "dissociation_energy_of_SiMe2(OH)2⁺_into_these_in_ωB97M-V_eV": 2.25}, {"dissociative ionisation": "e⁻ + SiMe2(OH)2 → SiMe2(OH) + OH⁺ + 2 e⁻", "eV": {"ωB97M-V": 18.77, "PBE0-D3(BJ)": 18.45, "r²SCAN-D4": 18.5, "B2GP-PLYP-D3(BJ)": 18.62, "CCSD(T)": 18.71}, "agreement": "They agree on its sign, and span 0.32 eV (2% of ωB97M-V's).", "of_which_eV": {"zero-point": -0.22, "spin–orbit": 0.0}, "dissociation_energy_of_SiMe2(OH)2⁺_into_these_in_ωB97M-V_eV": 9.21}, {"dissociative attachment": "e⁻ + SiMe2(OH)2 → SiMe2(OH)⁻ + OH", "eV": {"ωB97M-V": 4.79, "PBE0-D3(BJ)": 4.71, "r²SCAN-D4": 4.77, "B2GP-PLYP-D3(BJ)": 4.85, "CCSD(T)": 4.8}, "agreement": "They agree on its sign, and span 0.14 eV (3% of ωB97M-V's).", "of_which_eV": {"zero-point": -0.23, "spin–orbit": 0.0}}, {"dissociative attachment": "e⁻ + SiMe2(OH)2 → SiMe2(OH) + OH⁻", "eV": {"ωB97M-V": 4.09, "PBE0-D3(BJ)": 3.92, "r²SCAN-D4": 3.89, "B2GP-PLYP-D3(BJ)": 3.95, "CCSD(T)": 4.0}, "agreement": "They agree on its sign, and span 0.20 eV (5% of ωB97M-V's).", "of_which_eV": {"zero-point": -0.18, "spin–orbit": 0.0}}, {"ion pair": "e⁻ + SiMe2(OH)2 → SiMe2(OH)⁺ + OH⁻ + e⁻", "eV": {"ωB97M-V": 10.1, "PBE0-D3(BJ)": 10.13, "r²SCAN-D4": 10.15, "B2GP-PLYP-D3(BJ)": 10.08, "CCSD(T)": 10.2}, "agreement": "They agree on its sign, and span 0.12 eV (1% of ωB97M-V's).", "of_which_eV": {"zero-point": -0.17, "spin–orbit": 0.0}}]}], "notes": ["In ωB97M-V the lowest dissociative ionisation here is e⁻ + SiMe2(OH)2 → SiMe(OH)2⁺ + CH3 + 2 e⁻, at 10.31 eV. It's the lowest in the other methods too.", "In ωB97M-V the lowest dissociative attachment here is e⁻ + SiMe2(OH)2 → SiMe(OH)2⁻ + CH3, at 2.99 eV. It's the lowest in the other methods too."]}, "structures": [{"species": "SiMe2(OH)2", "spin": "singlet", "in_ωB97X-D3(BJ)": {"parts": [{"part": "Si", "count": 1, "Hirshfeld_charge_e": 0.48}, {"part": "Me", "count": 2, "distances_Å": {"Si–C": 1.857}, "Hirshfeld_charge_e": -0.08}, {"part": "OH", "count": 2, "distances_Å": {"Si–O": 1.656}, "Hirshfeld_charge_e": -0.16}], "angles_degrees": {"C–Si–C": [113], "C–Si–O": [105, 112], "O–Si–O": [111]}, "zero_point_energy_eV": 2.798, "atoms_Å": "Si 0.000 0.000 0.000; C 0.241 -0.242 1.825; H -0.564 -0.864 2.250; H 1.203 -0.736 2.034; H 0.227 0.725 2.351; C 1.338 1.013 -0.794; H 1.405 2.010 -0.331; H 1.147 1.145 -1.871; H 2.316 0.517 -0.687; O -1.481 0.729 -0.134; H -1.779 0.952 -1.021; O 0.025 -1.440 -0.817; H -0.598 -2.115 -0.532"}}, {"species": "SiMe2(OH)2⁺", "spin": "doublet", "⟨S²⟩_in_ωB97M-V": 0.75, "starts_relaxed": {"by the learned potential": 28, "by DFT": 3}, "in_ωB97X-D3(BJ)": {"parts": [{"part": "Si", "count": 1, "Hirshfeld_charge_e": 0.63, "Hirshfeld_spin": 0.14}, {"part": "Me", "count": 1, "distances_Å": {"Si–C": 2.183}, "Hirshfeld_charge_e": 0.32, "Hirshfeld_spin": 0.65}, {"part": "Me", "count": 1, "distances_Å": {"Si–C": 1.834}, "Hirshfeld_charge_e": 0.11, "Hirshfeld_spin": 0.1}, {"part": "OH", "count": 2, "distances_Å": {"Si–O": 1.598}, "Hirshfeld_charge_e": -0.04, "Hirshfeld_spin": 0.05}], "angles_degrees": {"C–Si–C": [99], "C–Si–O": [99, 101, 115, 122], "O–Si–O": [114]}, "zero_point_energy_eV": 2.725, "atoms_Å": "Si 0.000 0.000 0.000; C 0.802 1.279 1.577; H 0.396 2.255 1.283; H 1.874 1.108 1.421; H 0.326 0.769 2.424; C 0.693 0.858 -1.465; H 0.357 0.290 -2.351; H 1.792 0.844 -1.437; H 0.331 1.893 -1.543; O -1.562 0.026 0.338; H -2.211 0.665 0.019; O 0.717 -1.371 0.387; H 0.305 -2.098 0.872"}}], "run_times": ["ωB97X-D3(BJ) relaxations of a neutral species, with its vibrations, and its single points in four functionals and with spin–orbit coupling, and its ions at that structure, its Hartree–Fock orbitals and its dipole in small fields, in PySCF, 5 runs (2 to 13 atoms): 21 to 704 s each on 4 vCPUs (AMD EPYC, Intel Xeon).", "CCSD(T) in a quadruple-zeta basis, in PySCF, 9 runs (9 to 13 atoms): 53 to 695 s each on 8 vCPUs (AMD EPYC, Intel Xeon).", "search over the ions' shapes, conformers and spins, with the learned potential OrbMol-v2, 4 runs (4 to 13 atoms): 24 to 47 s each on 4 vCPUs (AMD EPYC, Intel Xeon).", "ωB97X-D3(BJ) relaxations of a cation, with its vibrations, and its single points in four functionals and with spin–orbit coupling, in PySCF, 5 runs (2 to 13 atoms): 16 to 437 s each on 4 vCPUs (AMD EPYC).", "ωB97X-D3(BJ) relaxations of an anion, in PySCF (13 atoms): 249 s on 4 vCPUs (AMD EPYC).", "ωB97X-D3(BJ) relaxations of an anion, with its vibrations, and its single points in four functionals and with spin–orbit coupling, in PySCF, 4 runs (2 to 11 atoms): 16 to 502 s each on 4 vCPUs (AMD EPYC).", "CCSD(T) in a quadruple-zeta basis, in PySCF, 6 runs (2 to 4 atoms): 8 to 14 s each on 4 vCPUs (AMD EPYC)."]}